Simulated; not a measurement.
{"fragment": "CH3O", "formula": "CH3O", "face": "ZrSi₂(021)", "about": "Part of a network of reactions for the thermal atomic layer deposition of ZrSi2 on itself. The slab was cut from the crystal at rev-vdW-DF2's lattice (a = 3.698, b = 14.789, c = 3.674 Å), and is 8.9 Å thick, with its lowest 56% of atoms held and Si outermost. In rev-vdW-DF2 it had the lowest surface energy, by only 2.8%, of 36 endings of 9 low-index faces that aren't polar, each in its smallest cell, at chemical potentials midway between those of the film's equilibria with its two neighbouring solids. In rev-vdW-DF2's tests of this slab with Cl, CO and an adatom, a finer k-mesh than the energies' moved an energy of adsorption by up to 0.02 eV (1.3%), a wider cell (where the site was the same) by 0.03 eV (2.3%), and more held layers by 0.10 eV (7.1%), where the percentages are of those energies' mean size. By rev-vdW-DF2's static energies this ending would take up more Si even at the film's Si-poor limit, so a lone fragment here binds to a face that would probably be partly covered.", "method": "Plane-wave PAW DFT. rev-vdW-DF2 made the structures and vibrations, from starts that learned potentials proposed, and r²SCAN+rVV10, optB88-vdW and RPBE are single points on those structures. optB88-vdW is close kin to rev-vdW-DF2, so their agreement shows little, and RPBE has no dispersion, so it binds large fragments too weakly. A star marks what is adsorbed. Each fragment is alone in its cell on a clean face, where a film that grows is crowded and rough. Energies are electronic, with no zero-point energy unless they say so. The slab is Zr18Si36, with its lowest 30 atoms held, in a cell of 0.92 nm² by 25 Å, with a dipole correction. Its k-mesh is 2×2 shifted for structures and 3×3 for energies, which are extrapolated from a Gaussian smearing of 0.2 eV. Each energy had a search for lower electronic states. rev-vdW-DF2's also tested for a magnet, and the other methods have spin only where it found one. Free molecules and solids were relaxed in rev-vdW-DF2 too, in cells and meshes of their own, and each method has one cutoff for them and the slab. Atoms count as bonded within 1.22 times the sum of their covalent radii plus 0.1 Å, and hollows of different stacking aren't told apart. Wavenumbers are with the slab held still, so by the reduced mass the stretch of a bond to one of its atoms is too low, by up to about half where that atom is much the lighter.", "search": "The learned potential PET-MAD relaxed 40 starts, which were made by docking it at random sites. It then tried 16 changes to the lowest. Another learned potential relaxed 96 more starts. DFT relaxed 5 of the proposed structures.", "known_errors": ["Against 9 binding energies of H, O and small molecules on Ru, Rh and Ir, derived from measurements, the mean absolute error was 0.33 eV (29% of the mean size) in rev-vdW-DF2, 0.49 (43%) in r²SCAN+rVV10, 0.33 (29%) in optB88-vdW and 0.29 (25%) in RPBE. In rev-vdW-DF2, all of them were too strong. RPBE's error is mostly that of NH₃ and two alkanes, which it binds too weakly or not at all. In rev-vdW-DF2, 7 differences between them of over 0.2 eV (0.61 on average) were 25% off, and 100% had the right sign. So rev-vdW-DF2 missed our pass mark (0.2 eV and 25%, with differences under 50% off and 85% right in sign). Trends between faces are barely tested. No measured case had a halogen, a precursor or a large ligand, or was on Mo or a compound.", "A random 75 early fragments were searched again, about three times as hard and from another seed. In rev-vdW-DF2 that found a state over 0.1 eV lower (3% of a mean formation energy) in 6 of them, by at most 0.8 eV. The larger ones among them had had about 50 to 65 starts on PET-MAD, where later ones have 112."], "formation_energy_eV": {"reaction": "CH4(g) + H2O(g) → CH3O* + 1.5 H2(g)", "rev-vdW-DF2": -0.5, "r²SCAN+rVV10": -0.5, "optB88-vdW": -0.59, "RPBE": 0.24, "range": "0.83 eV, 181% of their mean size (0.09 eV without RPBE)", "signs": "differ, but only by RPBE's"}, "in_rev-vdW-DF2": {"bonded": "O to 1 Si and 1 Zr", "bonds_to_the_slab_Å": {"O5–Si(s)": [1.75], "O5–Zr(s)": [2.25]}, "own_bonds_Å": {"C1–H2": 1.1, "C1–H3": 1.1, "C1–H4": 1.1, "C1–O5": 1.44}, "bader_charge_e": -0.81, "bader_charges_e": {"C1": 0.46, "H2": 0.04, "H3": 0.03, "H4": 0.03, "O5": -1.36}, "work_function_eV": {"clean": 4.95, "with_it": 4.33}, "d_band_centre_of_the_bonded_atoms_when_clean_eV": 1.31, "largest_move_of_a_slab_atom_Å": 0.25, "wavenumbers_cm-1": "58 97 128 186 310 448 1002 1130 1152 1418 1431 1438 2930 3009 3033", "poses_and_their_eV_above_it_on_the_structures_mesh": [["O to 1 Si and 1 Zr", 0.0], ["O to 1 Si and 2 Zr", 0.3]], "structure_Å": "C1 0.00 0.00 1.98; H2 -0.92 0.33 2.47; H3 0.40 -0.89 2.48; H4 0.74 0.81 1.99; O5 -0.33 -0.34 0.62; Zr(s) -1.57 0.54 -1.04; Si(s) 0.73 -1.00 -0.61"}, "run_times": ["a search for a fragment's poses with the learned potential PET-MAD (59 atoms): 112 s on 16 vCPUs (Intel Xeon).", "relaxations with a learned potential, and not DFT (59 atoms): 7 s on one shared H100.", "rev-vdW-DF2 relaxation of a slab, 6 runs (54 to 59 atoms): 18 to 129 s each on 16 vCPUs (AMD EPYC, Intel Xeon).", "rev-vdW-DF2 single point on a slab, with a search for lower electronic states, 3 runs (54 to 59 atoms): 11 to 113 s each on 16 vCPUs (AMD EPYC).", "r²SCAN+rVV10 single point on a slab, with a search for lower electronic states, 2 runs (54 to 59 atoms): 105 to 137 s each on 16 vCPUs (Intel Xeon).", "optB88-vdW single point on a slab, with a search for lower electronic states, 2 runs (54 to 59 atoms): 42 to 50 s each on 16 vCPUs (AMD EPYC, Intel Xeon).", "RPBE single point on a slab, with a search for lower electronic states, 2 runs (54 to 59 atoms): 16 to 22 s each on 16 vCPUs (AMD EPYC, Intel Xeon).", "rev-vdW-DF2 force constants of an adsorbate by finite differences in the DFT code (59 atoms): 302 s on 16 vCPUs (Intel Xeon)."]}